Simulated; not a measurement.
{"formula": "BiCd2O2(AsO4)", "space_group": "Cmc2_1", "property": "Seebeck coefficient against doping and temperature", "of": {"carriers": "electrons"}, "method": {"name": "Boltzmann equation at a constant relaxation time, on HSE06's bands with spin–orbit coupling, as our own script fitted them to its levels and r²SCAN's", "program": "The DFT code and BoltzTraP2 26.3.1", "known_error": "In our only tests with gaps over 1 eV in r²SCAN, on three oxides and TiCoSb, whose gaps reach 2.2 eV, it fell short of all 14 measured coefficients, typically by a third."}, "notes": ["BoltzTraP2 interpolated the bands from 382 k-points that symmetry leaves distinct, and misses further points near the edges by about 2 meV.", "Each mass is that of one parabolic band with as many electrons and the same conductivity or Seebeck coefficient.", "The values without an axis are for grains of all orientations side by side.", "While one sign of carrier conducts, the coefficient depends on how the relaxation time changes with energy, and not on its length. The second set of values has scattering in proportion to the density of states, which in doped crystals missed measurements by more, nearly always falling short, and sometimes had the wrong sign.", "The highest power factor is sought among the dopings of 10¹⁷ to 10²¹ per cm³ that give the coefficient the carriers' own sign, and leave the Fermi level within 0.5 eV of the gap.", "Doping only moves the Fermi level in the static crystal's bands, which is crude at 10²¹ per cm³. Phonon drag and polarons are left out, and whether the crystal can be so doped or so heated isn't calculated."], "caution": "Some of these results are doubtful; see the notes after them.", "structure": {"cell": {"a": 8.658, "b": 11.981, "c": 5.462}, "sites": [["Bi", "4a", 0, 0.0943, 0], ["Cd", "8b", 0.1961, 0.3961, 0.0049], ["As", "4a", 0, 0.3172, 0.5444], ["O", "4a", 0, 0.3212, 0.2327], ["O", "4a", 0, 0.444, 0.6856], ["O", "8b", 0.1544, 0.0021, 0.2596], ["O", "8b", 0.1609, 0.2537, 0.6526]], "relaxed_in": "r²SCAN", "starting_structure": "a calculated one from the Materials Project"}, "values": {"seebeck_coefficient_microvolt_per_K": null}, "ground_state": {"method": "r²SCAN", "program": "dft", "energy_above_hull_meV_per_atom": 0, "magnetic_order": "none"}, "notes_on_the_results": {"notes": ["The fit to HSE06's levels misses by more than our check allows. So the figures are only a guide, and aren't counted as this crystal's values.", "The bands are r²SCAN's, corrected by a fit to HSE06's own levels at 62 k-points. Near the edges the fit misses a point that is left out of it by about 32 meV, on average.", "The bands have a gap of 3.65 eV, against a gap of 2.86 eV in r²SCAN with spin–orbit coupling.", "Within 0.3 eV of their bottom, the conduction bands have minima at a point near k = (0.42, 0.02, 0) (2 valleys, in one spin–orbit branch). Here k is in the reciprocal axes of the conventional cell. Near the valence band's top the fit misses one of HSE06's own levels by 90 meV. Valleys with a barrier of under 15 meV between them count as one. Where the coupling parts the spins, a valley that is named for a point may lie beside it.", "The remaining notes are on the crystal's structure and ground state.", "Without spin–orbit coupling, a wide gap in r²SCAN of an oxide of Bi is typically within about 10% of the measured edge of absorption."]}, "run_times": {"this_property": ["r²SCAN+SOC single point with band energies, 10 runs (20 atoms, 45 k-points): from 16 s (bands at 8 k-points) to 62 s (bands at 59 k-points) on 16 vCPUs, summing to 6.4 min.", "Gaussian-process model of a hybrid's correction to the bands, 5 runs: 1 to 5 s each on 4 vCPUs, summing to 16 s.", "HSE06+SOC single point with band energies, 9 runs (20 atoms, 3×3×3 k-mesh, bands at 6 k-points, light settings): 86 s to 4.8 min each on 32 vCPUs, summing to 23 min.", "BoltzTraP2, band interpolation and Boltzmann transport (20 atoms, 22 bands, 382 irreducible k-points): 22 s on 4 vCPUs (Intel Xeon).", "BoltzTraP2, band interpolation and search for valleys (20 atoms, 22 bands, 382 irreducible k-points): 13 s on 4 vCPUs (Intel Xeon).", "Together these used 14 vCPU-hours."]}}